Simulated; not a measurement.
{"film": "amorphous In–Zn oxide (In:Zn = 2:1)", "defect": "one added H", "method": "Plane-wave PAW DFT in VASP 6.6.1, with the potentials In_d, Ga_d_GW, Zn, O and H, at 450 eV, in a periodic amorphous cell of about 72 metal atoms, made self-consistent at the one k-point (¼, ¼, ¼). Each run begins with a rough one in PBEsol, which in a charged cell gives a BRMIX warning, as it starts from neutral atoms. Every run is a single point at a structure that r²SCAN relaxed in our DFT code, in a cell that a learned potential had quenched. A defect's structure is a minimum from a search about one site. It needn't be the lowest there, nor its charge the stable one. The cell has one defect for about 100 O, and a uniform background cancels any charge. Its O are matched to the perfect film's by the least movement, which also names any vacant site, and a distance from the defect is from the nearest of that site and its H. r²SCAN and LAK are meta-GGAs, and HSE06 is a screened hybrid. A shift is a core electron's binding energy, as XPS sees it, less its element's mean in the perfect cell. An initial-state shift has no hole, and is that of the depth of r²SCAN's 1s level, for the metals too. A shift with the hole comes from the cost in total energy of taking an electron from one atom's O 1s, In 3d, Ga 2p or Zn 2p shell and out of the cell, while the valence electrons relax, without spin, and the atoms and the other core electrons are held. That cost less the 1s level's depth is set against its mean over eight O, or two atoms of that metal, drawn at random from the perfect cell, and the difference is added to the initial-state shift. A defect's cell is aligned with the perfect one on the levels of the half of the atoms that lie furthest from the defect. The atoms described are any hydroxyl's O, the nearest metal to any H on metal and, where electrons are trapped, the nearby metal or pair of metals whose spheres gain most s electrons in r²SCAN. Beside an H, those must also match the metals that hold the electrons in our DFT code. If that leaves no O or no metal, the most changed one is added, which is that within 4 Å whose 1s level the defect moves most, up or down. In, Ga and Zn count as bonded to O within 2.65, 2.35 and 2.5 Å, and to H within 2.45, 2.2 and 2.25, and H to O within 1.3.", "film's_making": "The film is modelled by 8 cubic, periodic and stoichiometric cells of 168 atoms, with no surface and no hydrogen of their own. A learned potential cooled each from a melt, at 30 K/ps from 1,900 to 700 K, at no pressure. Most compositions were cooled more slowly, but those like this one then tend to crystallise. r²SCAN relaxed the cells to zero pressure, though a cube keeps a shear stress of about 1 GPa, and aged them: it put a vacancy (neutral, and +2) or a proton at each O, or a hydride beside each metal atom, relaxed, undid that and relaxed again, and kept any form that was over 0.04 eV lower with no O–O or metal–metal bond. A wider search can still find lower ones. A sputtered or ALD film isn't made so, and its structure may differ.", "known_errors": "An initial-state shift can have the wrong sign beside a defect: in our first 450 or so defects, r²SCAN's hole added 0.4 to 1.0 eV at a hydroxyl, and took 0.3 to 1.0 eV from a metal with trapped electrons, 0.2 ± 0.1 from a hydride's metal and 0.1 ± 0.2 from an O beside a vacancy. Beside a charged defect that was alone, with no free carriers, the shifts would be roughly 0.2 eV higher for each positive charge and lower for each negative one, which can be 100% of them, and that isn't added. The few drawn atoms leave the zero of the shifts with a hole unsure by about 0.04 eV, or 8% of a shift of 0.5 eV. In five defects' cells, a cutoff of 600 eV or four k-points moved r²SCAN's shifts by at most 0.01 eV, or 2% of their mean size. Between gases, such shifts were within about 5% of those of PySCF with all electrons, though each metal had only two or three gases. No larger cell was tried, and no second code has repeated a film.", "lab_check": "Against hydroxyls' measured O 1s shifts in eight crystalline hydroxides and oxyhydroxides, r²SCAN's were 14% (0.16 eV) off on average, mostly too small, which passes our bar of 25%. LAK's and HSE06's were 12% off. In amorphous InGaZnO₄, ZnGa₂O₄ and ZnAl₂O₄, seven separations of O 1s from a metal's line, less the same in that metal's own oxide, were 92% (0.23 eV) off in r²SCAN, which misses that bar, though the sources themselves scatter by 0.1 to 0.3 eV. The shifts of metal–metal bonds in GaSe and InSe had the right sign and were 33% too small, but are too few for a test. No shift at a vacancy or a hydride was checked.", "series": "XPS shifts: added H atoms in amorphous In–Zn oxide (In:Zn = 2:1)", "cell": {"name": "cell 4, site 160", "atoms_with_no_defect": "In48 Zn24 O96", "side_Å": 13.02, "film's_density_g/cm³": 6.48}, "charge": "+1", "hydrogen_is": "a hydroxyl", "atoms_within_4_Å_of_the_defect_or_described_below,_by_their_numbers_in_this_cell,_xyz_in_Å": "H 168: 0.00 0.00 0.00; O 94: -0.59 0.35 0.70; O 165: 1.20 -0.81 -1.23; Zn 51: 2.38 -0.36 0.27; Zn 67: -0.90 2.27 0.49; In 36: -2.46 -0.74 0.45; Zn 60: -0.55 -1.42 -2.13; Zn 68: 1.22 0.55 -2.66; O 81: -1.78 -2.24 -0.95; O 76: -0.80 0.32 -2.99; O 110: 2.89 1.49 0.13; O 124: -3.14 0.60 -1.00; O 160: 2.36 -0.06 2.42; Zn 49: -2.06 1.65 -2.17; O 132: -1.05 3.11 -1.31; O 73: -1.91 -2.29 1.95; O 119: 0.45 3.18 1.62; O 102: 2.84 -2.28 0.63; In 47: 0.55 0.23 3.68; In 21: 2.00 -2.92 -1.28; O 117: 1.71 2.42 -2.56; In 38: 2.47 2.30 2.02; O 75: -1.17 1.47 3.48", "atoms": [{"line": "O 1s of atom 94", "is": "a hydroxyl's O", "neighbours_(and_how_many_O_each_metal_has)": "Zn at 1.96 Å (4 O), In at 2.18 Å (6 O); H at 0.979 Å", "from_the_defect_Å": 0.98, "in_the_perfect_film": "Zn at 1.98 Å (4 O), In at 2.20 Å (6 O), In at 2.26 Å (5 O), Zn at 2.27 Å (5 O)", "moved_from_there_Å": 0.42, "initial-state_shift_in_r²SCAN_eV": 0.64, "of_which_the_change_from_the_perfect_film_eV": 0.5, "shift_with_the_hole_eV": {"r²SCAN": 1.47, "LAK": 1.64, "HSE06": 1.48}}, {"line": "Zn 2p of atom 51", "is": "the most changed metal within 4 Å", "neighbours": "O at 1.92, 1.96, 2.00, 2.17 and 2.43 Å; nearest metal Zn at 2.92 Å", "from_the_defect_Å": 2.42, "in_the_perfect_film": "O at 1.92, 2.01, 2.08, 2.21 and 2.27 Å; nearest metal In at 3.12 Å", "moved_from_there_Å": 0.62, "initial-state_shift_in_r²SCAN_eV": 0.19, "of_which_the_change_from_the_perfect_film_eV": 0.22, "shift_with_the_hole_eV": {"r²SCAN": 0.22, "LAK": 0.21, "HSE06": 0.25}}], "other_atoms_within_4_Å": {"columns": "the atom (and its neighbours), its distance from the defect in Å, its initial-state shift in r²SCAN, and the change in that from the perfect film, in eV", "rows": ["O 165 (InZn3) 1.90 0.16 0.26", "Zn 67 (4 O) 2.49 0.16 -0.13", "In 36 (6 O) 2.61 -0.18 -0.15", "Zn 60 (4 O) 2.62 0.11 0.13", "Zn 68 (4 O) 2.98 0.46 0.16", "O 81 (In2Zn2) 3.02 0.27 -0.03", "O 76 (InZn3) 3.11 0.24 0.08", "O 110 (In3Zn) 3.25 0.29 0.12", "O 124 (In2Zn) 3.35 -0.76 -0.09", "O 160 (In4Zn) 3.38 0.22 0.14", "Zn 49 (4 O) 3.42 -0.39 -0.01", "O 132 (InZn3) 3.53 -0.10 -0.02", "O 73 (In4) 3.56 0.11 -0.05", "O 119 (In3Zn) 3.59 0.23 0.05", "O 102 (In2Zn2) 3.70 0.38 0.27", "In 47 (5 O) 3.73 0.54 0.12", "In 21 (6 O) 3.76 0.24 0.15", "O 117 (In3Zn) 3.91 0.49 0.04", "In 38 (6 O) 3.94 0.10 -0.04", "O 75 (In4) 3.96 0.21 -0.01"]}, "initial-state_shifts_in_r²SCAN_of_the_cell's_95_O_other_than_a_hydroxyl's": {"mean_change_from_the_perfect_film_of_the_12_within_4_Å_eV": 0.06, "greatest_eV": {"here": 0.61, "at_the_same_sites_in_the_perfect_film": 0.6}, "number_over_+0.8_eV": {"here": 0, "at_the_same_sites_in_the_perfect_film": 0}}, "rough_addition_to_the_shifts_beside_the_defect_if_it_were_alone,_with_no_background_or_free_carriers,_as_a_point_charge_in_the_film's_calculated_static_permittivity_eV": 0.18, "mean_seconds_for_one_hole_on_16_vCPUs,_with_the_last_two_starting_from_r²SCAN's_orbitals": {"the start in PBEsol": 218, "r²SCAN": 398, "LAK": 515, "HSE06": 2178}, "run_times": ["r²SCAN ground state, with core levels and field gradients, in VASP, 2 runs (168 to 169 atoms): 690 to 707 s each on 16 vCPUs (AMD EPYC).", "single points with a core hole in r²SCAN, then LAK, then HSE06, in VASP, 2 runs (169 atoms): 2,884 to 3,739 s each on 16 vCPUs (AMD EPYC).", "LAK ground state, with core levels and field gradients, in VASP (169 atoms): 796 s on 16 vCPUs (AMD EPYC).", "HSE06 ground state, with core levels and field gradients, in VASP (169 atoms): 2,667 s on 16 vCPUs (AMD EPYC)."]}